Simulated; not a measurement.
{"formula": "ScRh", "space_group": "Pm-3m", "property": "relaxed structure and ground state", "method": {"name": "r²SCAN0", "program": "dft", "in_general": "The crystal is relaxed with density functional theory in a plane-wave PAW code, using r²SCAN0, a hybrid of r²SCAN with a quarter of exact exchange, with spin. DFT starts from a learned potential's guess (PET-MAD or PET-OMat) where that lies near the starting structure, and from the starting structure too where the guess goes far. A few collinear magnetic orders are tried wherever a moment survives, and the relaxation keeps the starting symmetry unless such an order lowers it. All this is at 0 K, for perfectly ordered crystals, without zero-point energy, spin–orbit coupling, a Hubbard U or long-range dispersion forces. Here r²SCAN relaxes each crystal first and searches its magnetic orders. r²SCAN0 then relaxes it again on a coarser k-mesh, and its energy is corrected to the usual mesh by the change that r²SCAN shows between the two. In HSE06, where we tested it, that leaves an error of about 2 meV per atom in an insulator, and up to 20 in a metal. Where both functionals give a crystal no moments and a gap of over 0.15 eV, and r²SCAN shows that the coarser mesh displaces its structure, that is corrected in the same way."}, "notes": ["r²SCAN0 began from r²SCAN's result, and ran on a coarser k-mesh. Its energy is corrected to the usual mesh by the change that r²SCAN shows between the two, which in a metal leaves it uncertain by 5 to 20 meV per atom."], "structure": {"cell": {"a": 3.197}, "sites": [["Sc", "1a", 0, 0, 0], ["Rh", "1b", 0.5, 0.5, 0.5]], "relaxed_in": "r²SCAN0", "starting_structure": "a measured one from the Crystallography Open Database", "before_relaxation": {"space_group": "Pm-3m", "cell": {"a": 3.204}, "sites": [["Sc", "1a", 0, 0, 0], ["Rh", "1b", 0.5, 0.5, 0.5]]}}, "values": {"volume_Å3_per_atom": 16.33, "density_g_per_cm3": 7.52, "formation_energy_eV_per_atom": -1.329, "band_gap_eV": 0.0, "magnetic_order": "none"}, "measured": ["Measured at an unlisted temperature: a = 3.204 Å (Dwight et al., Acta Crystallographica 18, 835, 1965; COD 2310892). The relaxed volume is 0.7% smaller."], "notes_on_the_results": {"notes": ["Relaxed ScRh: space group Pm-3m, 2 atoms in the primitive cell, 16.33 Å³ per atom, 7.52 g/cm³", "Neighbours: Sc has 8 Rh at 2.77 Å and 6 Sc at 3.20 Å. Rh has 8 Sc at 2.77 Å and 6 Rh at 3.20 Å.", "Formation energy: −1.329 eV per atom, from hcp Sc (space group P6_3/mmc, ferromagnetic in the lowest state that our search found in r²SCAN0, unlike the real metal) and fcc Rh (space group Fm-3m).", "Magnetism: no moments. No lower state with moments came from a search in r²SCAN, or from a start with high spins in r²SCAN0.", "r²SCAN had relaxed the crystal to 16.54 Å³ per atom.", "Band gap (r²SCAN0): none, so it is a metal."]}, "run_times": {"this_calculation": ["r²SCAN single point, 6 runs (2 atoms): from 3 s (1,372 k-points) to 6 s (256 k-points, spin-polarised) on 4 vCPUs (Intel Xeon), summing to 27 s.", "r²SCAN relaxation, 2 runs (2 atoms): 6 s (2,916 k-points, 5 steps) and 8 s (6,912 k-points, 4 steps) on 4 vCPUs (Intel Xeon).", "r²SCAN0 single point, 3 runs (2 atoms, 1,372 k-points): from 54 s to 2.3 min (both of those: spin-polarised) on 16 vCPUs, summing to 4.2 min.", "r²SCAN0 relaxation (2 atoms, 1,372 k-points, 4 steps): 66 s on 16 vCPUs (AMD EPYC).", "Together these used 88 vCPU-minutes."]}}